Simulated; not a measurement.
{"step": "CHC* → CH* + C*", "face": "RhAl(110)", "about": "Part of a network of reactions for the thermal atomic layer deposition of RhAl on itself. The slab was cut from the crystal at rev-vdW-DF2's lattice (a = 2.990 Å), and is 6.4 Å thick, with its lowest 50% of atoms held and Al and Rh outermost. In rev-vdW-DF2 it had the lowest surface energy of 8 endings of 5 low-index faces that aren't polar, each in its smallest cell, at chemical potentials midway between those of the film's equilibria with its two neighbouring solids. In rev-vdW-DF2's tests of this slab with Cl, CO and an adatom, a finer k-mesh than the energies' moved an energy of adsorption by up to 0.04 eV (2.3%), a wider cell (where the site was the same) by 0.009 eV (0.5%), and more held layers by 0.06 eV (3.7%), where the percentages are of those energies' mean size.", "method": "Plane-wave PAW DFT in our DFT code. rev-vdW-DF2 made the structures and vibrations, from starts that learned potentials proposed, and r²SCAN+rVV10, optB88-vdW and RPBE are single points on those structures. optB88-vdW is close kin to rev-vdW-DF2, so their agreement shows little, and RPBE has no dispersion, so it binds large fragments too weakly. A star marks what is adsorbed. Each fragment is alone in its cell on a clean face, where a film that grows is crowded and rough. Energies are electronic, with no zero-point energy unless they say so. The slab is Al32Rh32, with its lowest 32 atoms held, in a cell of 1.01 nm² by 22.5 Å, with a dipole correction. Its k-mesh is 2×2 shifted for structures and 3×3 for energies, which are extrapolated from a Gaussian smearing of 0.2 eV. Each energy had a search for lower electronic states. rev-vdW-DF2's also tested for a magnet, and the other methods have spin only where it found one. Wavenumbers are with the slab held still, so by the reduced mass the stretch of a bond to one of its atoms is too low, by up to about half where that atom is much the lighter. Reactants and products are each at their lowest found, and apart, from runs that aren't among those timed here. Atoms count as bonded within 1.22 times the sum of their covalent radii plus 0.1 Å, and hollows of different stacking aren't told apart.", "search": "The learned potential PET-MAD began 18 scans and 40 guesses with the bonds half made, and refined the lowest, which it also tried at 24 other places. Another learned potential climbed from 32 copies of the lowest tops. DFT tried 1 of the lowest paths, and a lower one may exist. Moves between sites and conformers are taken to be faster than the step. One calculator jumped between all these structures, which is the likely cause of any warning on its trajectory's energy.", "known_errors": ["Against 15 barriers of small molecules on Ru, Rh, Ir and NiAl, derived from measurements (three are those of functionals that match molecular beams, one of them RPBE), the mean absolute error was 0.41 eV (46% of the mean size) in rev-vdW-DF2, 0.50 (55%) in r²SCAN+rVV10, 0.35 (39%) in optB88-vdW and 0.16 (18%) in RPBE. On average rev-vdW-DF2 put the 7 from the gas 0.56 eV (77%) too low, the 5 splittings on the surface 0.29 eV (31%) too low and the 3 recombinations 0.28 eV (22%) too high. In rev-vdW-DF2, 29 differences between them of over 0.2 eV (0.87 on average) were 58% off, and 86% had the right sign. So rev-vdW-DF2 missed our pass mark (0.2 eV and 25%, with differences under 50% off and 85% right in sign). RPBE met it. Trends between faces are barely tested. No measured case had a halogen, a precursor or a large ligand, or was on Mo or a silicide.", "A random 162 steps were searched again on PET-MAD alone, about three times as hard and from another seed. In rev-vdW-DF2 its top was over 0.1 eV lower (about 14% of a typical barrier) in 24, and that much higher in 11. Only 10 of the lower ones were converged saddles that lead to the products, and those were at most 0.5 eV lower.", "As a test of the program alone, VASP made r²SCAN+rVV10 single points on the same structures for 1099 steps of smaller fragments without spin. Its barriers differed from our DFT code's by a mean 0.004 eV (0.6% of their mean size), and by at most 0.03."], "outcome": "The top is a saddle that was converged on DFT's forces, with a negative curvature along its mode. DFT relaxations from its two sides gave the structures before and after it. Those could stop at 0.05 eV/Å, so either may be a shelf and no true minimum.", "top_above_the_reactants_eV": {"rev-vdW-DF2": 2.18, "r²SCAN+rVV10": 2.27, "optB88-vdW": 2.2, "RPBE": 2.22, "range": "0.09 eV, 4% of their mean size (0.09 eV without RPBE)"}, "reaction_energy_eV": {"rev-vdW-DF2": 1.53, "r²SCAN+rVV10": 1.55, "optB88-vdW": 1.45, "RPBE": 1.73, "range": "0.28 eV, 18% of their mean size (0.10 eV without RPBE)", "signs": "agree"}, "rates": {"about": "By transition-state theory, at kT/h over the highest in free energy of the top and the two sides, with no tunnelling, diffusion or count of equivalent paths. Where two fragments meet, a constant is per site, and is to be multiplied by both coverages. The adsorbate's atoms vibrate harmonically on a rigid slab, with imaginary modes and those under 50 cm⁻¹ raised to that, which understates the entropy of what is loosely bound.", "°C": [200, 300, 400], "forward": {"rev-vdW-DF2_zero_point_change_to_the_top_eV": -0.06, "rev-vdW-DF2_prefactor_over_the_top_at_300_°C_per_s": "4.9e+12", "log10_rate_constant_per_s": {"rev-vdW-DF2": [-10.0, -6.0, -3.2], "r²SCAN+rVV10": [-10.9, -6.8, -3.9], "optB88-vdW": [-10.2, -6.2, -3.3], "RPBE": [-10.4, -6.4, -3.5], "range": [0.9, 0.8, 0.7], "range_without_RPBE": [0.9, 0.8, 0.7]}}, "backward": {"rev-vdW-DF2_zero_point_change_to_the_top_eV": -0.02, "rev-vdW-DF2_prefactor_over_the_top_at_300_°C_per_s": "6.3e+12", "log10_rate_constant_per_s": {"rev-vdW-DF2": [6.0, 7.2, 8.0], "r²SCAN+rVV10": [5.3, 6.7, 7.6], "optB88-vdW": [4.9, 6.3, 7.3], "RPBE": [7.7, 8.6, 9.3], "range": [2.8, 2.3, 2.0], "range_without_RPBE": [1.1, 0.9, 0.7]}}}, "in_rev-vdW-DF2": {"apart": {"CHC*": "C to 1 Al and 2 Rh (×2)", "CH*": "C to 2 Al and 2 Rh", "C*": "C to 2 Al and 2 Rh"}, "along_the_path": {"before": {"eV_against_the_top_on_the_structures_mesh": -2.13, "parting_C1–C2_Å": 1.3, "bonded": "C to 1 Al and 2 Rh; C to 1 Al and 1 Rh"}, "top": {"eV_against_the_top_on_the_structures_mesh": 0.0, "parting_C1–C2_Å": 2.21, "bonded": "C to 1 Al and 2 Rh; C to 2 Al and 2 Rh"}, "after": {"eV_against_the_top_on_the_structures_mesh": -0.37, "parting_C1–C2_Å": 3.07, "bonded": "C to 1 Al and 2 Rh; C to 2 Al and 2 Rh"}}, "at_the_top": {"bonds_to_the_slab_Å": {"C1–Rh(s)": [1.89, 1.9], "C1–Al(s)": [2.25], "C2–Al(s)": [1.97, 2.01], "C2–Rh(s)": [2.35, 2.5]}, "own_bonds_Å": {"C2–H3": 1.1}, "bader_charge_e": -1.81, "bader_charges_e": {"C1": -0.58, "C2": -1.31, "H3": 0.08}, "work_function_eV": {"clean": 5.05, "with_it": 4.94}, "d_band_centre_of_the_bonded_atoms_when_clean_eV": -1.61, "largest_move_of_a_slab_atom_Å": 0.33, "wavenumbers_cm-1": "270i 233 430 512 534 552 756 828 3041", "structure_Å": "C1 0.00 0.00 1.07; C2 -2.20 -0.15 1.09; H3 -2.26 -0.27 2.18; Al(s) -1.47 1.38 0.08; Rh(s) -0.59 -1.39 -0.09; Rh(s) 1.10 1.01 -0.09; Al(s) -3.24 -1.49 0.01; Rh(s) -4.01 1.04 -0.16"}}, "run_times": ["a search for a fragment's poses with the learned potential PET-MAD (67 atoms): 75 s on 16 vCPUs (AMD EPYC).", "a search for a step's saddles with the learned potential PET-MAD (67 atoms): 731 s on 16 vCPUs (AMD EPYC).", "rev-vdW-DF2 search for a saddle and its ends in our DFT code, with the learned potential PET-MAD choosing the steps (67 atoms): 326 s on 16 vCPUs (AMD EPYC).", "rev-vdW-DF2 relaxation of a slab in our DFT code (64 atoms): 21 s on 16 vCPUs (AMD EPYC).", "rev-vdW-DF2 single point on a slab in our DFT code, with a search for lower electronic states, 3 runs (64 to 67 atoms): 12 to 148 s each on 16 vCPUs (AMD EPYC).", "r²SCAN+rVV10 single point on a slab in our DFT code, with a search for lower electronic states, 2 runs (64 to 67 atoms): 55 to 211 s each on 16 vCPUs (AMD EPYC, Intel Xeon).", "optB88-vdW single point on a slab in our DFT code, with a search for lower electronic states, 2 runs (64 to 67 atoms): 19 to 45 s each on 16 vCPUs (AMD EPYC).", "RPBE single point on a slab in our DFT code, with a search for lower electronic states, 2 runs (64 to 67 atoms): 16 to 73 s each on 16 vCPUs (AMD EPYC, Intel Xeon).", "searches for saddles and their ends with a learned potential, and not DFT (67 atoms): 14 s on one shared H100.", "rev-vdW-DF2 force constants of an adsorbate by finite differences in our DFT code (67 atoms): 378 s on 16 vCPUs (Intel Xeon)."]}